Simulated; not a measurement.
{"property": "core-level binding energies and their shifts (XPS)", "surface": "bare Rh(111)", "species": "O (oxygen atom), adsorbed whole. It is bonded to 3 Rh of the surface, in a hollow with no atom of the next layer beneath it.", "structure_from": "r²SCAN+rVV10 in our DFT code relaxed it, after a search with a learned potential. It's the lowest structure found in which the adsorbate stays whole, and its reactions, which may lead lower, weren't searched for. In that functional it lies at -5.07 eV from the clean slab and the free adsorbate.", "series": ["Core levels after adsorption of single atoms on bare Rh(111), changing the element", "Core levels after adsorption of OHx on bare Rh(111), changing the number of H", "Core levels after adsorption of O on the close-packed faces of bare metals, changing the metal"], "slab": "The slab was cut from the bulk crystal, with 4 atomic layers. The lowest 2 are held at the bulk's places. Here its cell has 64 Rh and O in all, on 0.99 nm², which makes 1.01 of the added species per nm².", "definition": "A binding energy is the energy that takes one electron out of that atom's core shell, with the other electrons relaxed and the nuclei held, as in the main line of an X-ray photoelectron spectrum (XPS). It counts from the Fermi level. For a shift from a gas, the clean face's work function is added. A shift is this line less the other, so that a positive one is a higher binding energy. Its initial-state part is the change in the depth of the shell's Kohn–Sham level without a hole, and its final-state part is the rest, which is negative where the hole is better screened. Satellites, multiplets and vibrations are left out.", "method": "Plane-wave PAW DFT in VASP 6.6.1, in r²SCAN, RPBE and PBEsol, all on that one structure, with a cutoff of 450 eV, real-space projectors, Gaussian smearing of 0.15 eV, a Γ-centred 3×3 mesh, and the Coulomb kernel cut off across the vacuum. The PAW files are Rh and O. Each energy is the difference of two self-consistent total energies, with and without the hole (ΔSCF). The hole is spherical and has no spin, and the rest of the core is frozen. The runs have no spin. The electron goes to the Fermi level. Our own classical correction, for a charge and its mirror image with the calculated dipole, takes out the repulsion of the hole's periodic images. Charges are Bader's, from critic2, and count the hole's own. They're only a rough guide to a shift, since a hole makes its atom's basin swell, and the border between two atoms of one element moves easily. So a species' gain of Bader electrons overstates what the hole draws from the slab, most of all where its atom is bonded to the surface. A bond here is a distance within about 0.4 Å of the sum of two covalent radii.", "scale": "The calculation gives only differences, so each functional is made to match one measured line of each element, which no shift depends on: O 1s at 539.9 eV in H2O gas (as given by Ozaki et al., 2016); Rh 3d5/2 at 307.2 eV from the Fermi level in rhodium (as given by the X-Ray Data Booklet).", "known_errors": "Our lab check was on faces of metals, clean and with atoms or small molecules. r²SCAN missed 19 measured shifts of the substrate's own top atoms by 0.07 eV on average, or 20% of their mean size (RPBE by 0.06 eV and PBEsol by 0.06 eV), and by 0.1 at most, and had the right sign in 15 of the 15 of 0.2 eV or more. It missed 34 binding energies by 0.20 eV on average, or 0.05% (RPBE by 0.26 eV and PBEsol by 0.27 eV), and by 0.7 at most. In a change of those from one species or surface to another it missed by 0.29 eV, or 23% of the changes' mean size. That met our own marks. On the molecules by which we chose the PAW files, r²SCAN's shifts differed on average from those of all-electron PySCF, whose whole core relaxes, by 0.03 eV for O (2%; 8 molecules; 0.05 eV in the final-state part alone). No all-electron calculation has tested the frozen core of Rh. In tests on Al, Cu or Ru, a line moved by 0.02 eV on average and 0.07 at most with the holes twice as far apart, at the same coverage (6 holes, in PBEsol); by 0.01 eV on average and 0.02 at most with a finer k-mesh (6 holes, in PBEsol); by 0.04 eV on average and 0.14 at most with a cutoff of 600 eV and exact projectors (6 holes, in r²SCAN). At the top of a tall species the holes' distance moved one by 0.11 eV. No thicker slab of a metal was tested. No shift of a surface species from a free molecule was checked against measurements, and such a one also has the error of the face's vacuum level. The lines are for this coverage, and include the field of the species in the other cells. In three PBEsol tests outside metals, a quarter of the coverage moved a line by 0.14 to 0.37 eV, or 14 to 27% of the species' change to the vacuum level. A line also depends on its structure: bonds 0.02 Å shorter moved one molecule's Hf 4f by 0.22 eV.", "substrate": {"about": "Its own lines are of a hole in a supercell of 64 atoms of the bulk crystal, at the slab's calculated lattice. The scales' crystals have lattices of their own, so even a pure metal's line can differ a little from the one that sets its scale.", "binding_energy_eV": {"Rh 3d5/2": {"r²SCAN": 307.22, "RPBE": 307.22, "PBEsol": 307.22}}, "clean_face's_work_function_eV": {"r²SCAN": 5.14, "RPBE": 4.97, "PBEsol": 5.29}, "work_function_with_the_species_in_r²SCAN_eV": 5.28}, "lines": [{"line": "O 1s", "atom": "O1", "which_is": "O, bonded to 3 Rh of the surface", "atoms_like_it_with_itself": 1, "bond_lengths_ang": {"surface Rh": [1.97, 1.98, 1.98]}, "height_over_the_clean_face's_outermost_heavy_atom_ang": 1.3, "binding_energy_eV": {"r²SCAN": 529.82, "RPBE": 529.97, "PBEsol": 530.19}, "shifts": [{"from": "free H2O's O bonded to 2 H", "eV": {"r²SCAN": -4.95, "RPBE": -4.96, "PBEsol": -4.42}, "initial-state_part_in_r²SCAN_eV": 1.81, "final-state_part_in_r²SCAN_eV": -6.76}], "in_r²SCAN": {"bader_charge_without_and_with_the_hole_e": [-0.75, -0.61], "species'_gain_of_bader_electrons_with_the_hole": 0.87, "correction_for_the_hole's_images_already_included_eV": 0.0}}, {"line": "Rh 3d5/2", "atom": "Rh2", "which_is": "surface Rh bonded to 9 Rh, and to O of the species", "atoms_like_it_with_itself": 3, "bond_lengths_ang": {"Rh": "2.64 to 2.74", "species O": [1.98]}, "height_over_the_clean_face's_outermost_heavy_atom_ang": 0.1, "binding_energy_eV": {"r²SCAN": 307.11, "RPBE": 307.08, "PBEsol": 307.08}, "shifts": [{"from": "the substrate's own line", "eV": {"r²SCAN": -0.11, "RPBE": -0.14, "PBEsol": -0.14}, "initial-state_part_in_r²SCAN_eV": -0.19, "final-state_part_in_r²SCAN_eV": 0.08}], "in_r²SCAN": {"bader_charge_without_and_with_the_hole_e": [0.19, 0.05], "correction_for_the_hole's_images_already_included_eV": 0.0}}], "agreement_of_the_functionals": {"shifts_whose_sign_they_agree_on": 2, "shifts_whose_sign_they_disagree_on": 0, "their_mean_span": "0.28 eV, or 11% of the shifts' mean size"}, "clean_face's_top_atoms'_binding_energies_in_r²SCAN_eV": ["Rh bonded to 9 Rh, 0.0 Å deep: 306.79", "Rh bonded to 12 Rh, 2.2 Å deep: 307.41"], "structure": {"about": "In Å, with z along the outward normal. The atoms with lines are numbered, and the rest of the species and the slab's nearest atoms follow.", "cell_ang": [[10.714, 0.0, 0.0], [-5.357, 9.279, 0.0], [0.0, 0.0, 18.0]], "atoms": ["O1 0.00 0.00 0.00", "Rh2 0.02 -1.58 -1.19", "Rh -1.36 0.78 -1.19", "Rh 1.38 0.77 -1.19", "Rh 1.35 -3.87 -1.28", "Rh -1.32 -3.87 -1.29", "Rh 0.02 -3.09 -3.42", "Rh 2.74 -1.58 -1.28", "Rh 1.35 -0.78 -3.44", "Rh -1.32 -0.78 -3.44", "Rh -2.71 -1.58 -1.29", "Rh 0.01 3.14 -1.29"]}, "run_times": ["the ground state of a slab in VASP, in PBEsol and then RPBE and then r²SCAN (65 atoms): 1,659 s on 16 vCPUs (AMD EPYC).", "a core hole of a slab in VASP, in PBEsol and then RPBE and then r²SCAN, 2 runs (65 atoms): 1,175 to 1,901 s each on 16 vCPUs (AMD EPYC)."]}